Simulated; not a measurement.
{"formula": "BaLaAuS3", "space_group": "Cmcm", "property": "Seebeck coefficient against doping and temperature", "of": {"carriers": "holes"}, "method": {"name": "Boltzmann equation at a constant relaxation time, on HSE06's bands with spin–orbit coupling, as our own script fitted them to its levels and r²SCAN's", "program": "The DFT code and BoltzTraP2 26.3.1", "known_error": "In our only tests with gaps over 1 eV in r²SCAN, on three oxides and TiCoSb, whose gaps reach 2.2 eV, it fell short of all 14 measured coefficients, typically by a third. Our checks add no k-points between the lines that a note describes, so a value can occasionally be off by several times what they show, above all where many bands cross near an edge, as in a supercell."}, "notes": ["Each mass is that of one parabolic band with as many holes and the same conductivity or Seebeck coefficient.", "The values without an axis are for grains of all orientations side by side.", "While one sign of carrier conducts, the coefficient depends on how the relaxation time changes with energy, and not on its length. The second set of values has scattering in proportion to the density of states, which in doped crystals missed measurements by more, nearly always falling short, and sometimes had the wrong sign.", "Doping only moves the Fermi level in the static crystal's bands, which is crude at 10²¹ per cm³. Phonon drag and polarons are left out, and whether the crystal can be so doped or so heated isn't calculated.", "The remaining notes are on the crystal's structure and ground state.", "The gap in r²SCAN+rVV10 is typically 20 to 30% too narrow, by our tests."], "caution": "Some of these results are doubtful; see the notes after them.", "structure": {"cell": {"a": 4.206, "b": 13.653, "c": 10.687}, "sites": [["Ba", "4c", 0, 0.2531, 0.25], ["La", "4a", 0, 0, 0], ["Au", "4c", 0, 0.5342, 0.25], ["S", "4c", 0, 0.9215, 0.25], ["S", "8f", 0, 0.3591, 0.5608]], "relaxed_in": "r²SCAN+rVV10", "starting_structure": "a calculated one, made by putting other elements into a structure from the Materials Project or the Crystallography Open Database and relaxing it with the learned potential PET-OMat"}, "values": {"net_doping_per_cm3": [1e+18, 1e+19, 1e+20, 1e+21], "seebeck_coefficient_microvolt_per_K": {"300 K": [490, 297, 140, 68], "600 K": [636, 439, 257, 124], "900 K": [723, 525, 332, 167]}, "seebeck_coefficient_with_scattering_by_density_of_states_microvolt_per_K": {"300 K": [414, 221, 62, 5], "600 K": [526, 329, 144, 25], "900 K": [604, 406, 214, 61]}, "seebeck_coefficient_by_axis_microvolt_per_K": {"a": {"300 K": [478, 285, 126, 69], "600 K": [620, 423, 242, 121], "900 K": [711, 513, 321, 161]}, "b": {"300 K": [505, 312, 154, 79], "600 K": [656, 460, 275, 134], "900 K": [736, 538, 344, 170]}, "c": {"300 K": [509, 316, 158, 58], "600 K": [650, 453, 267, 121], "900 K": [732, 534, 341, 173]}}, "conductivity_over_relaxation_time_1e18_per_ohm_m_s": {"300 K": [0.028, 0.27, 2.3, 15], "600 K": [0.019, 0.19, 1.8, 13], "900 K": [0.014, 0.14, 1.4, 11]}, "conductivity_over_relaxation_time_by_axis_1e18_per_ohm_m_s": {"a": {"300 K": [0.049, 0.47, 3.7, 20], "600 K": [0.03, 0.29, 2.7, 18], "900 K": [0.021, 0.21, 2.0, 15]}, "b": {"300 K": [0.016, 0.16, 1.5, 12], "600 K": [0.013, 0.13, 1.3, 10], "900 K": [0.011, 0.11, 1.0, 8.9]}, "c": {"300 K": [0.019, 0.19, 1.7, 13], "600 K": [0.015, 0.15, 1.4, 11], "900 K": [0.012, 0.12, 1.1, 9.6]}}, "fermi_level_below_the_valence_band_top_eV": {"300 K": [-0.08, -0.02, 0.06, 0.2], "600 K": [-0.24, -0.12, 0.01, 0.18], "900 K": [-0.44, -0.26, -0.08, 0.13]}, "conductivity_mass_in_electron_masses": {"300 K": [1.0, 1.0, 1.2, 1.9], "600 K": [1.5, 1.5, 1.6, 2.1], "900 K": [2.0, 2.0, 2.0, 2.5]}, "seebeck_mass_in_electron_masses": {"300 K": [0.97, 1.0, 1.2, 2.3], "600 K": [1.5, 1.5, 1.7, 2.4], "900 K": [2.0, 2.0, 2.0, 2.4]}, "highest_power_factor_over_relaxation_time_1e10_W_per_m_K2_s": {"300 K": 7.1, "600 K": 20, "900 K": 31}, "doping_at_that_power_factor_per_cm3": {"300 K": 8e+20, "600 K": 1e+21, "900 K": 1e+21}, "seebeck_coefficient_at_that_power_factor_microvolt_per_K": {"300 K": 76, "600 K": 124, "900 K": 167}, "with_a_coefficient_of_at_least_100_microvolt_per_K": {"highest_power_factor_over_relaxation_time_1e10_W_per_m_K2_s": {"300 K": 5.8}, "doping_at_that_power_factor_per_cm3": {"300 K": 3e+20}, "seebeck_coefficient_at_that_power_factor_microvolt_per_K": {"300 K": 100}}, "gap_of_these_bands_eV": 2.51}, "ground_state": {"method": "r²SCAN+rVV10", "program": "dft", "energy_above_hull_meV_per_atom": 27, "magnetic_order": "none"}, "notes_on_the_results": {"notes": ["The bands are r²SCAN's, corrected by a fit to HSE06's own levels at 50 k-points. Near the edges the fit misses a point that is left out of it by about 9 meV, on average.", "The bands have a gap of 2.51 eV, against a gap of 2.04 eV in r²SCAN with spin–orbit coupling. HSE06 places f bands only roughly, so these results would be unreliable if the narrow f bands of La lay near a band edge, which this calculation doesn't tell.", "Within 0.3 eV of their top, the valence bands have maxima at Γ (one valley), at Γ (one valley, 0.12 eV lower) and at Γ (one valley, 0.16 eV lower).", "The sums count the calculated bands' states within 1.2 eV of the band edges, with BoltzTraP2's limit on the Fermi function's argument (fd._FD_XMAX) set to 60. For the second set, our script finds the mean squared velocity at each energy in bins of 0.005 meV, on up to eight randomly shifted k-meshes.", "BoltzTraP2 interpolated the bands from 335 k-points that symmetry leaves distinct, and misses further points near the edges by about 1 meV. The crystal's lattice planes lie up to 10.7 Å apart, so each k-point near a band edge was put on a line of 12 across the zone, at right angles to those planes. As a check, the sums were repeated with lines of half as many, and with a Fourier series that is smoother from one line to the next, each time with other random shifts. That changes the given tables of Seebeck coefficients and conductivities by 5% or less, with a coefficient's size taken as at least 86 μV/K and at most 500.", "The highest power factor is sought among the dopings of 10¹⁷ to 10²¹ per cm³ that give the coefficient the carriers' own sign, and leave the Fermi level within 0.5 eV of the gap. At 600 and 900 K it is still rising at one of those limits. At 300 K its coefficient is under 100 μV/K in size, so the carriers' own conduction of heat would leave a poor thermoelectric."]}, "run_times": {"this_property": ["r²SCAN single point, 2 runs (12 atoms): 6 s (48 k-points) and 18 s (144 k-points) on 4 vCPUs.", "r²SCAN single point with band energies, 2 runs (12 atoms, 48 k-points): 8 s (bands at 8 k-points) and 19 s (bands at 52 k-points) on 4 vCPUs.", "r²SCAN+SOC single point with band energies, 5 runs (12 atoms, 48 k-points): from 13 s (bands at 6 k-points) to 52 s (bands at 85 k-points) on 16 vCPUs, summing to 2.1 min.", "Gaussian-process model of a hybrid's correction to the bands, 4 runs: 1 to 2 s each on 4 vCPUs (AMD EPYC), summing to 7 s.", "HSE06+SOC single point with band energies, 3 runs (12 atoms, 12 k-points, light settings): from 2.4 min (bands at 13 k-points) to 4.7 min (bands at 18 k-points) on 16 vCPUs (Intel Xeon), summing to 11 min.", "r²SCAN+SOC single point with band energies, 2 runs (12 atoms, 48 k-points): 1.7 min (bands at 100 k-points) and 1.8 min (bands at 101 k-points) on 16 vCPUs (Intel Xeon).", "BoltzTraP2, band interpolation and Boltzmann transport, 3 runs (12 atoms, 11 bands): from 12 s (335 irreducible k-points) to 13 s (228 irreducible k-points) on 4 vCPUs (AMD EPYC), summing to 37 s.", "BoltzTraP2, band interpolation and search for valleys (12 atoms, 11 bands, 140 irreducible k-points): 3 s on 4 vCPUs (AMD EPYC).", "Together these used 4.4 vCPU-hours."]}}